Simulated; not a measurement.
{"formula": "Ba3Zn2Al2", "space_group": "Pbcm", "property": "electric field gradients and quadrupole couplings", "method": {"name": "r²SCAN", "program": "dft", "known_error": "In our tests on 74 crystals, none a known magnet or with a U, 83 quadrupole couplings lay typically 10% from the measured ones, but small ones can be far off, and in four salts with nearly degenerate d orbitals Fe's Mössbauer splittings were mostly 1.6 to 3 times too large."}, "notes": ["The gradients are for atoms at rest. Vzz is the tensor's principal value of largest size. A coupling is the size of eQVzz/h, for the isotope's tabulated quadrupole moment Q (Stone, IAEA, INDC(NDS)-0833, 2021). A site's number counts its element's sites in the structure's order.", "The gradients are those of the magnetic state, whose order, uneven filling of the orbitals or slight distortion can give a site a gradient or an asymmetry that the structure's symmetry forbids. Where it makes a site's atoms differ, the largest is given. An NQR line leaves out the hyperfine field of that order, which would split it."], "caution": "Some of these results are doubtful; see the notes after them.", "structure": {"cell": {"a": 6.625, "b": 8.969, "c": 14.706}, "sites": [["Ba", "4d", 0.1693, 0.2375, 0.25], ["Ba", "8e", 0.3805, 0.6165, 0.6007], ["Zn", "8e", 0.1042, 0.5325, 0.0872], ["Al", "4c", 0.1106, 0.25, 0], ["Al", "4d", 0.3016, 0.594, 0.25]], "relaxed_in": "r²SCAN", "starting_structure": "a calculated one from the Alexandria database"}, "values": {"sites": {"Ba1": {"Vzz_1e21_V_per_m2": 5.47, "asymmetry": 0.79, "isotope": "137Ba", "quadrupole_coupling_size_MHz": 31.2, "highest_NQR_line_MHz": 17.1}, "Ba2": {"Vzz_1e21_V_per_m2": 10.1, "asymmetry": 0.99, "isotope": "137Ba", "quadrupole_coupling_size_MHz": 57.5, "highest_NQR_line_MHz": 33.1}, "Zn": {"Vzz_1e21_V_per_m2": 6.15, "asymmetry": 0.31, "isotope": "67Zn", "quadrupole_coupling_size_MHz": 18.2, "highest_NQR_line_MHz": 5.34}, "Al1": {"Vzz_1e21_V_per_m2": 0.62, "asymmetry": 0.57, "Vzz_axis": "at 53° to its shortest bond (to Zn)", "isotope": "27Al", "quadrupole_coupling_size_MHz": 2.18, "highest_NQR_line_MHz": 0.621}, "Al2": {"Vzz_1e21_V_per_m2": -0.96, "asymmetry": 0.98, "isotope": "27Al", "quadrupole_coupling_size_MHz": 3.41, "highest_NQR_line_MHz": 0.906}}}, "ground_state": {"method": "r²SCAN", "program": "dft", "energy_above_hull_meV_per_atom": 79, "magnetic_order": "ferromagnetic", "kind_of_order_is_decided_in_this_method": false}, "notes_on_the_results": {"notes": ["At Al2, a coarser mesh of k-points changes the gradient by 6%.", "By Löwdin's projections, Al1's p orbital along the axis of Vzz holds 0.98 electrons, and the two across it 0.96 each on average; Al2's p orbital along the axis of Vzz holds 0.82 electrons, and the two across it 0.84 each on average. These counts move charge from anions to cations, so they compare only between sites with like neighbours, and to about 0.03 electron. In our tests an imbalance of under 0.2 electron followed the gradient poorly.", "At Ba1, Ba2 and Zn, a coarser mesh of k-points may change the gradient by up to a quarter, or by 0.04 × 10²¹ V/m² where it is small.", "Where the asymmetry is near 1, Vzz's sign and axis say little.", "The remaining notes are on the crystal's structure and ground state.", "The magnetic order is undecided, since the lowest states are too close to rank with confidence. DFT often gives a metal weak moments that the real one lacks, so this one's may not be real."]}, "run_times": {"this_property": ["r²SCAN single point with electric field gradients, 2 runs (28 atoms, spin-polarised): 2.9 min (105 k-points) and 3.1 min (120 k-points) on 16 vCPUs (Intel Xeon).", "r²SCAN single point (28 atoms, 120 k-points, spin-polarised): 2.6 min on 16 vCPUs (Intel Xeon).", "Together these used 2.3 vCPU-hours."]}}